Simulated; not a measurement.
{"formula": "C7H4F2O2", "space_group": "P2_1/c", "property": "Bader charges", "method": {"name": "r²SCAN+rVV10, with Bader's analysis of the density", "program": "our DFT code", "known_error": "In our tests on over 100 crystals, our DFT code's and VASP's mean charges of an element differed by 0.01 e in the median, and by about 0.3 e at most, in perchlorates, where our DFT code's match a calculation with all the electrons."}, "notes": ["Sites are numbered by element in the order of the structure's list, and are given only where an element's atoms differ by 0.05 e or more.", "A Bader charge is not an oxidation state: in a salt it's usually smaller, and in an alloy it also counts how the atoms share the space.", "Our own script averages the atoms' charges, and gives any maximum of the density on a bond between two like atoms of a non-metal or metalloid to those atoms.", "The remaining notes are on the crystal's structure and ground state.", "In a crystal of molecules, the gap in r²SCAN+rVV10 was typically 35 to 45% narrower than by G₀W₀ in our tests."], "structure": {"cell": {"a": 3.567, "b": 6.325, "c": 26.256, "beta": 89.35}, "sites": [["C", "4e", 0.0786, 0.1664, 0.1274], ["C", "4e", 0.1547, 0.1116, 0.1776], ["C", "4e", 0.1545, 0.0254, 0.0884], ["C", "4e", 0.307, 0.5846, 0.6874], ["C", "4e", 0.3092, 0.6741, 0.5982], ["C", "4e", 0.3851, 0.7274, 0.6486], ["C", "4e", 0.3956, 0.6808, 0.0557], ["H", "4e", 0.0431, 0.6812, 0.8809], ["H", "4e", 0.099, 0.2184, 0.2089], ["H", "4e", 0.0968, 0.0671, 0.0493], ["H", "4e", 0.3441, 0.6391, 0.9838], ["O", "4e", 0.272, 0.745, 0.0114], ["O", "4e", 0.4281, 0.0147, 0.4387], ["F", "4e", 0.3887, 0.6415, 0.7353], ["F", "4e", 0.4667, 0.087, 0.3382]], "relaxed_in": "r²SCAN+rVV10", "starting_structure": "a measured one from the Crystallography Open Database"}, "values": {"mean_charges_e": {"C": 0.4, "H": 0.25, "O": -1.24, "F": -0.68}, "charges_of_unlike_sites_e": {"C1": 0.02, "C2": 0.02, "C3": -0.01, "C4": 0.53, "C5": 0.02, "C6": 0.58, "C7": 1.67, "H1": 0.11, "H2": 0.12, "H3": 0.11, "H4": 0.66}, "mean_basin_volumes_Å3": {"C": 8.9, "H": 4.7, "O": 16.4, "F": 15.8}}, "ground_state": {"method": "r²SCAN+rVV10", "program": "our DFT code", "energy_above_hull_meV_per_atom": 263, "magnetic_order": "none"}, "notes_on_the_results": {"notes": ["The remaining notes are on the crystal's structure and ground state.", "Its volume ends 9% smaller than in the measured structure from which it began. The calculation leaves out thermal and zero-point expansion."]}, "run_times": {"this_property": ["Our DFT code, r²SCAN+rVV10 single point with Bader charges (60 atoms, 64 k-points): 33 s on 16 vCPUs (AMD EPYC)."]}}